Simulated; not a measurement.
{"title": "Selective deposition: Ru(tmm)(CO)₃ [tricarbonyl(trimethylenemethane)ruthenium] on a layer of the inhibitor SiMe₃(NMe₂) [(dimethylamino)trimethylsilane] on bare C54-TiSi₂(001)", "layer": {"each_molecule_binds_by": "SiMe₃(NMe₂) → SiC₅H₁₄N* + H*", "molecules_in_the_full_cell": 2, "molecules_per_nm2": 1.3, "note": "The layer is taken as given here, whether or not it would form and last at a process's temperature."}, "notation": "A star marks what is bound to the surface, and an inhibitor's group is written as its formula in square brackets.", "series": [{"series": "Selective deposition: Ru(tmm)(CO)₃ [tricarbonyl(trimethylenemethane)ruthenium] on a layer of SiMe₃(NMe₂) [(dimethylamino)trimethylsilane] on each surface", "what_changes": "the surface"}, {"series": "Selective deposition: each precursor on a layer of SiMe₃(NMe₂) [(dimethylamino)trimethylsilane] on bare C54-TiSi₂(001)", "what_changes": "the precursor"}, {"series": "Selective deposition: Ru(tmm)(CO)₃ [tricarbonyl(trimethylenemethane)ruthenium] on a layer of each inhibitor on bare C54-TiSi₂(001)", "what_changes": "the inhibitor"}], "method": {"slab": "The slab was cut from the bulk crystal, with 4 atomic layers. The lowest 2 are held at the bulk's places. Learned potentials proposed the layer's packing. For this record DFT relaxed all but the 48 held atoms of the slab's 140 (Ti₃₂Si₆₆C₁₀H₃₀N₂), in a periodic cell of 12.55 by 12.62 Å at 98° (1.57 nm²) that is 25 Å high. Those atoms and that height are the full layer's.", "dft": "Plane-wave PAW DFT, with a cutoff of 540 eV (around which the plane waves fade out), a 2×2 mesh of k-points shifted from Γ by 0.5 and 0.5 of a step, Gaussian smearing of 0.2 eV and a dipole correction. Each gas is one molecule in a box, at the same cutoff. Structures were converged on r²SCAN+rVV10's own forces, to 0.05 eV/Å, or at worst 0.1, unless a doubt says otherwise, by our optimiser, in which a learned potential only chooses the next point. Each energy is then a single point with a search for lower electronic states, magnetic ones included. The values in optB88-vdW and rev-vdW-DF2 are such single points on r²SCAN+rVV10's structures, and not those methods' own minima or saddles.", "search": "The structures were proposed by the potential PET-MAD (PET-MAD-S 1.6, learned from r²SCAN without spin), with D3(BJ) added. For binding, the whole precursor was dropped on the layer from up to 32 starts, and the lowest were briefly annealed with the layer. A reaction's own start counts as bound too, unless the potential's way in to it has a hump that would hinder it. A lower start behind such a hump is noted, or listed as a reaction if it binds by over 1.8 eV. Each search's energies count from the lowest, in DFT, of a few forms of the layer alone, among them any lower one that it had itself made. These reactions were searched, unless a note says otherwise: the sort that is fastest on the clean face and up to two others, at the roomiest places that the layer leaves, and the likeliest of a few sorts of attack on the inhibitor. For each, the precursor was lowered into the layer from up to 32 starts, held with its bonds half made, and annealed. The lowest structures were climbed to saddles, or scanned along those bonds. Where the top was low, the precursor was also drawn back out by stages, to look for a higher point on its way in. DFT then converged the best path's top and its products, but didn't follow the path between them. A saddle has a negative curvature in DFT along the reacting bonds, and may have soft unstable motions besides. Where none was reached, the top is a structure that springs held, without the springs' energy, which can lie above or below the true saddle. Where the way in has a top too, the values are for the one whose free energy at 500 K is estimated to be higher, and each rate takes whichever is higher by its own method and temperature. A second learned potential also annealed some of the best structures, and its structure is used where DFT found that clearly lower. A lower pose or path, or another reaction altogether, may exist.", "states": "All of these are r²SCAN+rVV10's, unless a key names another method. An atom's number is its place in the cell, and a bonded neighbour is any atom within about 1.3 times the sum of the covalent radii, which at a saddle can be a mere contact. Energies count from the surface before the step, with any arriving gas far away. The dipole is the whole cell's, and is positive where its positive end is on top. The room above a site is the mean distance to the inhibitors' nearest heavy atom from points 1.5, 3 and 4.5 Å above it, each counted up to 6 Å. Positions are those of the precursor and the atoms that hold it, with the vacuum along +z.", "rates": "Rates are by transition-state theory, from each named method's energies on r²SCAN+rVV10's structures, with a value for each temperature. The spread is the range of the methods' logarithms. rev-vdW-DF2 and optB88-vdW are close kin, so their agreement shows little. Gases are ideal, with their translation, rigid rotation, symmetry number and spin. Estimated vibrations come from a rule of ours, which turns a gas's rigid motions into soft vibrations and is fitted to calculated ones, so their prefactors are only typical ones. On 919 calculated states, most of them outside that fit, it misses the free energy's thermal part by 12% on average (about 13-fold in a rate at 280 °C), and by far more with bulky ligands, so it's shifted to match a like calculated state where there is one. For a bulky precursor that is bonded or reacting on an insulator's layer, that shift instead comes from fits of ours to how tightly its structure is held, made on about 4,000 calculated states. With each face left out in turn, they miss those states' thermal part by 5% on average (about threefold in a rate at 250 °C). They're less sure in the most crowded states, and at a top that is no saddle. On a conductor's layer the same fits are used, and are less sure, since they were made on insulators. They're corrected there by half of their mean miss on the clean face, for that precursor or else for others. Every site is taken to cover 0.2 nm², to match the calculated one, to ignore its neighbours and to trap each molecule that strikes it while it's empty. Desorption follows from that by detailed balance. “At once” marks a constant over kT/h, about 10¹³ s⁻¹, where this theory fails and no spread is given. A reaction's rate is how fast an unreacted site is converted for good, if that were its only reaction. A product can fall back until its by-product leaves, or until a further step uses it up, which is assumed to take a second. Only the time that a site spends unreacted is counted, so a rate can exceed that step's. The rate includes the wait for a molecule, so it can't exceed the collisions, and methods that all reach that limit may still differ on the barrier. Tunnelling, other conformers and a weakly bound molecule's free gliding are left out, so the spread isn't the whole error. These are single steps on an ideal face, and not rates of growth."}, "known_errors": ["This method's transition states missed our check against measurements: r²SCAN+rVV10 put 18 of 19, mostly of small molecules on silicon and metals, lower against the gas than experiments do, and was off by 0.38 eV on average (76% of their mean size, or 3.7 decades in a rate at 250 °C), and rev-vdW-DF2 by 0.30 eV (59%). A second check judged r²SCAN+rVV10's mean errors by pass marks that we fixed beforehand. Its measurements are mostly of small molecules, and its desorptions mostly of weakly bound ones, near 200 K. The 55 free-energy barriers to desorption from metals were 22% off, mostly too high, which passes, but is no better than guessing one value for all (rev-vdW-DF2 was 30% off, mostly too low, and misses). Without Au and Ag r²SCAN+rVV10's error is 32%, which would miss. The 31 on bare oxides and graphite were 18% off, which passes (rev-vdW-DF2 was 29% off, and misses). The 20 prefactors of desorption were 1.5 decades off, mostly too high, which only just passes, but is no better than guessing one value for all. The 16 free-energy barriers to a first reaction on metals were 26% off, mostly too low, which misses (rev-vdW-DF2 was 26% off, mostly too low, and misses). The 14 free-energy barriers to a layer's decomposition on metals were 51% off, mostly too high, which misses, and is no better than guessing one value for all (rev-vdW-DF2 was 50% off, and misses). The worst was four times too high, in a perfect layer that left its fragments no free site, and 3 more layers gave no value. The 10 chances that a precursor reacts at a collision were 4.2 decades off, too high in 8, which misses, and is no better than guessing one value for all (rev-vdW-DF2 was 4.0 decades off, too high in 8, and misses). About half of those references are our estimates from the dose that saturates a face, whereas the calculation is for its best site. The 12 chances that H₂ or CH₄ reacts at a collision with a metal were 1.6 decades off, too high in 12, which passes (rev-vdW-DF2 was 1.0 decades off, too high in 10, and passes). The 43 full layers' densities were 27% off, which misses. On metals the outcome was right for 42 of 43 molecules that react on heating, and 18 of 27 that leave whole, which misses. Another 5 of its slowest cases hadn't ended. No rate was checked for a precursor of Mo, Ru or Hf, on a native oxide, or for any precursor on a layer.", "The layer is one packing in a small periodic cell, on an ideal slab, and a missing molecule repeats in every cell. A real layer has a range of gaps, and boundaries and dirt, and can spread aside to make room. A co-reactant can also change it, as by hydrolysing a silane's remaining ligands. So these numbers don't say whether a real film grows. No barrier in a layer has been checked against a measurement.", "Forty cases on layers were searched again, from another seed and with twice the effort. In r²SCAN+rVV10, 76 bound states moved by 0.06 eV on average (5% of the binding), and three were lower by 0.2 to 0.9 eV. 126 reactions' tops moved by 0.15 eV (13% of their mean distance from the gas's level): 12 were lower by 0.2 to 1.3 eV, and 14 higher by 0.2 to 1.0. So the fastest rate at 250 °C moved over a hundredfold on 17 of 75 faces. Both searches share their potentials and their rules for sites, and can miss the same path.", "Outside the rates, energies are electronic ones, extrapolated to no smearing, with no zero-point, thermal or entropy terms and no spin–orbit coupling. They hold for this slab and coverage, and the slab's size wasn't varied for this case.", "These are calculated steps on ideal slabs, and no forecast of whether or where a film grows, even where the methods agree. A rule that we built on such steps called 22 of 50 published cases of selective deposition rightly (44%), where always saying “no selectivity” gets 25.", "The TiSi₂(001) slab isn't in its lowest form. The values here count from the slab as it was prepared, unless they say otherwise. We didn't test whether a state has taken a lower form."], "on_the_full_layer": {"the_layer_alone": {"room_above_the_roomiest_site_Å": 4.3, "work_function_eV": 2.77, "dipole_e_Å": 0.97}, "binding": {"value": {"quantity": "adsorption energy of the whole precursor, which is negative where it binds", "eV": {"r²SCAN+rVV10": -2.34, "optB88-vdW": -2.33, "rev-vdW-DF2": -2.19}, "agreement": "The slab's 3 methods with dispersion agree on the sign, and span 0.15 eV, or 6% of r²SCAN+rVV10's value."}, "held_by": "bonding of its Ru to the face's Si, bonding of its C to the face's Si, bonding of its O to the face's Ti and bonding of its C to the face's Ti", "shortest_distances_Å": {"its C to the face's Si": 1.92, "its Ru to the face's Si": 2.42}, "height_of_its_Ru_above_the_undisturbed_layer's_highest_heavy_atom_Å": -3.0, "bader_charge_of_the_bound_molecule_e": -2.99}, "reactions": [{"sort": "scission of its Ru–tmm bond"}, {"sort": "scission of its Ru–CO bond"}], "not_searched": ["No attack on the inhibitor was searched, since none of the usual sorts suits it and this precursor."], "rates": {"celsius": [150, 250, 350], "gas_pressure_Pa": 10, "log10_collisions_with_a_site_per_second": [4.2, 4.2, 4.1], "the_whole_molecule": {"vibrations": "estimated", "entropy_of_adsorption_J_per_mol_K_at_250_C_and_1_bar": -230, "desorption": {"log10_prefactor_per_second_at_250_C": 19.9, "arrhenius_activation_energy_eV_at_250_C": {"r²SCAN+rVV10": 2.28, "rev-vdW-DF2": 2.13, "optB88-vdW": 2.27}, "log10_rate_constant_per_second": {"r²SCAN+rVV10": [-7.2, -2.0, 1.5], "rev-vdW-DF2": [-5.5, -0.6, 2.7], "optB88-vdW": [-7.1, -1.9, 1.6], "spread": [1.7, 1.4, 1.2]}}, "log10_share_of_sites_taken_if_it_did_not_react": {"r²SCAN+rVV10": [0.0, 0.0, 0.0], "rev-vdW-DF2": [0.0, 0.0, 0.0], "optB88-vdW": [0.0, 0.0, 0.0], "spread": [0.0, 0.0, 0.0]}}}}, "on_the_layer_with_one_molecule_missing": {"the_layer_alone": {"room_above_the_roomiest_site_Å": 6.0, "work_function_eV": 3.16, "dipole_e_Å": 0.63}, "binding": {"doubts": ["Some of these results are doubtful; see the notes after them."], "value": {"quantity": "adsorption energy of the whole precursor, which is negative where it binds", "eV": {"r²SCAN+rVV10": -3.11, "optB88-vdW": -2.87, "rev-vdW-DF2": -2.87}, "agreement": "The slab's 3 methods with dispersion agree on the sign, and span 0.24 eV, or 8% of r²SCAN+rVV10's value."}, "held_by": "bonding of its O to the face's Ti, bonding of its C to the face's Si, bonding of its Ru to the face's Si and bonding of its C to the face's Ti", "shortest_distances_Å": {"its C to the face's Si": 1.91, "its O to the face's Ti": 1.89}, "height_of_its_Ru_above_the_undisturbed_layer's_highest_heavy_atom_Å": -2.3, "bader_charge_of_the_bound_molecule_e": -3.67, "changes_among_the_surface's_own_bonds": "Si88–Si90 formed", "notes_on_the_results": {"doubts": ["It counts as whole here, but has taken so much charge from the surface that it has all but reacted."]}}, "reactions": [{"sort": "scission of its Ru–tmm bond", "equation": "Ru(tmm)(CO)₃ → Ru(CO)₃* + tmm*", "outcome": "Its products didn't keep their bonds as DFT relaxed them."}], "not_searched": ["No further reaction was searched, since in the learned potential the precursor reacts freely with the face itself."], "rates": {"celsius": [150, 250, 350], "gas_pressure_Pa": 10, "log10_collisions_with_a_site_per_second": [4.2, 4.2, 4.1], "the_whole_molecule": {"vibrations": "estimated", "entropy_of_adsorption_J_per_mol_K_at_250_C_and_1_bar": -225, "desorption": {"log10_prefactor_per_second_at_250_C": 19.7, "arrhenius_activation_energy_eV_at_250_C": {"r²SCAN+rVV10": 3.04, "rev-vdW-DF2": 2.8, "optB88-vdW": 2.8}, "log10_rate_constant_per_second": {"r²SCAN+rVV10": [-16.6, -9.6, -4.9], "rev-vdW-DF2": [-13.7, -7.3, -3.0], "optB88-vdW": [-13.7, -7.3, -3.0], "spread": [2.9, 2.3, 1.9]}}, "log10_share_of_sites_taken_if_it_did_not_react": {"r²SCAN+rVV10": [0.0, 0.0, 0.0], "rev-vdW-DF2": [0.0, 0.0, 0.0], "optB88-vdW": [0.0, 0.0, 0.0], "spread": [0.0, 0.0, 0.0]}}}, "notes_on_the_results": {"doubts": ["No reaction with lasting products was found, which doesn't show that there is none."]}}, "notes_on_the_results": {"doubts": ["This four-layer slab takes a slight (2×1) distortion, which is calculated and not a measured one."]}, "run_times": ["annealing of the layer with the learned potential PET-MAD and D3(BJ), 2 runs (118 to 140 atoms): 194 to 233 s each on 16 vCPUs (AMD EPYC, Intel Xeon).", "search for the precursor's poses on the layer with the learned potential PET-MAD and D3(BJ), 2 runs (135 to 157 atoms): 481 to 513 s each on 16 vCPUs (AMD EPYC).", "search for the precursor's reaction in the layer with the learned potential PET-MAD and D3(BJ), 3 runs (135 to 157 atoms): 1,721 to 2,145 s each on 16 vCPUs (Intel Xeon).", "r²SCAN+rVV10 relaxation of a molecule in the DFT code, with the learned potential PET-MAD choosing the steps (17 atoms): 42 s on 8 vCPUs (AMD EPYC).", "r²SCAN+rVV10 single point of a molecule in the DFT code, with a search for lower electronic states (17 atoms): 45 s on 8 vCPUs (AMD EPYC).", "r²SCAN+rVV10 relaxation, with the learned potential PET-MAD choosing the steps, 13 runs (118 to 157 atoms): 52 to 456 s each on 16 vCPUs (AMD EPYC, Intel Xeon).", "anneals by molecular dynamics, and relaxations with a learned potential, and not DFT, 4 runs (135 to 157 atoms): 90 to 136 s each on one shared H100.", "r²SCAN+rVV10 single point, with a search for lower electronic states, 7 runs (118 to 157 atoms): 640 to 1,001 s each on 16 vCPUs (AMD EPYC, Intel Xeon).", "r²SCAN+rVV10 search for a saddle in the DFT code, with the learned potential PET-MAD choosing the steps, 2 runs (157 atoms): 1,009 to 1,100 s each on 16 vCPUs (AMD EPYC, Intel Xeon).", "rev-vdW-DF2 single point, with a search for lower electronic states, 7 runs (118 to 157 atoms): 233 to 1,388 s each on 16 vCPUs (AMD EPYC, Intel Xeon).", "optB88-vdW single point, with a search for lower electronic states, 7 runs (118 to 157 atoms): 281 to 1,402 s each on 16 vCPUs (AMD EPYC, Intel Xeon).", "rev-vdW-DF2 single point of a molecule in the DFT code, with a search for lower electronic states (17 atoms): 36 s on 8 vCPUs (AMD EPYC).", "optB88-vdW single point of a molecule in the DFT code, with a search for lower electronic states (17 atoms): 38 s on 8 vCPUs (AMD EPYC)."]}